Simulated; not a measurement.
{"formula": "NiS2", "space_group": "Pa-3", "property": "relaxed structure and ground state", "method": {"name": "r²SCANh", "program": "dft", "in_general": "The crystal is relaxed with density functional theory in a plane-wave PAW code, using r²SCANh, a hybrid of r²SCAN with a tenth of exact exchange, with spin. DFT starts from a learned potential's guess (PET-MAD or PET-OMat) where that lies near the starting structure, and from the starting structure too where the guess goes far. A few collinear magnetic orders are tried wherever a moment survives, and the relaxation keeps the starting symmetry unless such an order lowers it. All this is at 0 K, for perfectly ordered crystals, without zero-point energy, spin–orbit coupling, a Hubbard U or long-range dispersion forces. Here r²SCAN relaxes each crystal first and searches its magnetic orders. r²SCANh then relaxes it again on a coarser k-mesh, and its energy is corrected to the usual mesh by the change that r²SCAN shows between the two. That leaves an error of about 2 meV per atom in an insulator, and up to 20 in a metal. Where both functionals give a crystal no moments and a gap of over 0.15 eV, and r²SCAN shows that the coarser mesh displaces its structure, that is corrected in the same way.", "caveats": ["Elemental Ni's magnetic order and energy are in doubt, since its d orbitals have several states. In our tests in HSE06, a ferromagnet of lower symmetry lay 0.05 eV per atom below the cubic one that was compared."]}, "notes": ["Elemental Ni's magnetic order and energy are in doubt, since its d orbitals have several states. In our tests in HSE06, a ferromagnet of lower symmetry lay 0.05 eV per atom below the cubic one that was compared."], "caution": "Some of these results are doubtful; see the notes after them.", "structure": {"cell": {"a": 5.727}, "sites": [["Ni", "4a", 0, 0, 0], ["S", "8c", 0.3962, 0.3962, 0.3962]], "relaxed_in": "r²SCANh", "starting_structure": "a measured one from the Crystallography Open Database", "before_relaxation": {"space_group": "Pa-3", "cell": {"a": 5.686}, "sites": [["Ni", "4a", 0, 0, 0], ["S", "8c", 0.3948, 0.3948, 0.3948]]}}, "values": {"volume_Å3_per_atom": 15.65, "density_g_per_cm3": 4.34, "formation_energy_eV_per_atom": -0.582, "band_gap_eV": 1.91, "least_direct_gap_eV": 2.15, "magnetic_order": "antiferromagnetic", "net_spin_moment_μB_per_formula_unit": 0.0, "largest_atomic_spin_moment_μB": 1.46}, "measured": ["Measured at 295 K: a = 5.686 Å (Zeitschrift für Kristallographie 186, 213, 1989; COD 9008392). The relaxed volume is 2.2% larger. In the measured cell, the relaxed fractional coordinates put every atom within 0.02 Å of its measured place."], "notes_on_the_results": {"notes": ["Relaxed NiS₂: space group Pa-3, 12 atoms in the primitive cell, 15.65 Å³ per atom, 4.34 g/cm³", "Neighbours: Ni has 6 S at 2.42 Å [NiS₆ octahedron, angles 87 to 93°]. S has 1 S at 2.06 Å and 3 Ni at 2.42 Å.", "Formation energy: −0.582 eV per atom, from ferromagnetic fcc Ni (space group Fm-3m) and orthorhombic S₈ (space group Fddd).", "Magnetism: antiferromagnetic, with no net moment. Spins are opposed in half of the Ni–Ni pairs at 4.05 Å and in all at 5.73 Å. The moments within atomic spheres, whose radii are about 0.4 of each atom's shortest bond and so grow with it, are Ni ±1.46; S ±0.14 and ±0.05 μB. r²SCAN searched the magnetic orders from eight collinear starts, and its best with opposed spins was then relaxed in r²SCANh, as were parallel spins. In r²SCANh it lies 47 meV per Ni below them. In r²SCAN itself, the best order with opposed spins lies 90 meV per Ni below parallel spins.", "r²SCAN had relaxed the crystal to 15.39 Å³ per atom.", "In our tests HSE06 gave gaps of over 1 eV to several magnetic chalcogenides of V to Ni that may really be metals. So this one's gap may be false too, and its energy and structure are less sure than usual.", "Band gap (r²SCANh): 1.91 eV, indirect. The least direct gap is 2.15 eV. That is in the zone of the magnetic cell, which is twice as large as the crystal's primitive cell and folds its bands. On this structure r²SCAN's gap is 0.60 eV, and its least direct gap is 0.86 eV."], "on_the_method": {"caveats": ["In our tests HSE06 gave gaps of over 1 eV to several magnetic chalcogenides of V to Ni that may really be metals. So this one's gap may be false too, and its energy and structure are less sure than usual."]}}, "run_times": {"this_calculation": ["r²SCAN single point, 9 runs: from 15 s (12 atoms, 250 k-points, light settings) to 1.7 min (12 atoms, 432 k-points, spin-polarised) on 4 vCPUs (Intel Xeon), summing to 6.3 min.", "r²SCAN single point, 11 runs (spin-polarised): from 12 s (24 atoms, 5×5×5 k-mesh, light settings) to 87 s (24 atoms, 128 k-points, light settings) on 16 vCPUs (Intel Xeon), summing to 8.0 min.", "r²SCAN relaxation, 3 runs (spin-polarised): from 39 s (24 atoms, 4×4×4 k-mesh, 5 steps) to 96 s (12 atoms, 250 k-points, 7 steps) on 16 vCPUs (Intel Xeon), summing to 3.7 min.", "r²SCANh single point, 5 runs (spin-polarised): from 2.0 min to 2.8 min (both of those: 24 atoms, 3×3×3 k-mesh) on 16 vCPUs, summing to 12 min.", "PBEsol+U single point, 12 runs (spin-polarised): from 6 s to 2.7 min (both of those: 12 atoms, 3×3×3 k-mesh) on 4 vCPUs (Intel Xeon), summing to 11 min.", "PBEsol+U search for the lowest filling of the orbitals, 2 runs (spin-polarised, light settings): 2.0 min (24 atoms, 2×2×2 k-mesh) and 3.5 min (12 atoms, 3×3×3 k-mesh) on 4 vCPUs (Intel Xeon).", "r²SCANh relaxation, 2 runs (spin-polarised, 4 steps): 2.7 min (12 atoms, 54 k-points) and 8.4 min (24 atoms, 3×3×3 k-mesh) on 16 vCPUs.", "r²SCAN single point with band energies, 2 runs (24 atoms, 5×5×5 k-mesh, spin-polarised): 37 s (bands at 55 k-points) and 46 s (bands at 71 k-points) on 16 vCPUs (Intel Xeon).", "r²SCANh single point with band energies (24 atoms, 3×3×3 k-mesh, bands at 5 k-points, spin-polarised): 5.4 min on 16 vCPUs (AMD EPYC).", "Together these used 13 vCPU-hours."]}}